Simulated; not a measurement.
{"formula": "SrGa2Se2S2", "space_group": "Cccm", "property": "Raman spectrum", "method": {"name": "harmonic modes at Γ, from force constants by displacements in r²SCAN+rVV10, and Born charges and Raman tensors by perturbation theory in r²SCAN, with Placzek's formula for a powder's areas at 532 nm and 300 K, off resonance", "program": "The DFT code, with our own scripts for the modes, their symmetries and their areas", "known_error": "In our tests on 40 insulators, half of 110 measured Raman lines were met within 1.4%, and nine in ten within 7%; the line of largest area was the one that is measured strongest in 8 of 10 crystals (whose spectra we took from memory), and no efficiency was set against a measured one."}, "notes": ["Strongest means of largest area. Widths aren't calculated, and a narrow line may stand taller.", "Only a few kinds of bond are examined in naming a mode's motion, so it may also stretch others.", "The remaining notes are on the crystal's structure and ground state.", "The gap in r²SCAN+rVV10 is typically 20 to 30% too narrow, by our tests."], "caution": "Some of these results are doubtful; see the notes after them.", "structure": {"cell": {"a": 6.145, "b": 10.638, "c": 10.711}, "sites": [["Sr", "4a", 0, 0, 0.25], ["Ga", "8l", 0.0061, 0.2637, 0], ["Se", "8k", 0.25, 0.25, 0.3296], ["S", "8l", 0.2292, 0.0873, 0]], "relaxed_in": "r²SCAN+rVV10", "starting_structure": "a calculated one, made by putting other elements into a structure from the Materials Project or the Crystallography Open Database and relaxing it with the learned potential PET-OMat"}, "values": {"lines_allowed_by_symmetry": 21, "strongest_line_cm-1": 259, "strongest_line_percent_of_area": 36, "strongest_line_efficiency_1e-9_per_cm_per_sr": 1500, "total_efficiency_1e-9_per_cm_per_sr": 4300, "lines": [{"frequency_cm-1": 53, "symmetry": "B3g", "area_percent_of_strongest": "<1", "kinetic_energy_and_motion": "Sr 69%, Se 27%"}, {"frequency_cm-1": 61, "symmetry": "B2g", "area_percent_of_strongest": 1, "kinetic_energy_and_motion": "Se 60%, Sr 33%"}, {"frequency_cm-1": 77, "symmetry": "B3g", "area_percent_of_strongest": "<1", "kinetic_energy_and_motion": "Se 53%, Ga 36%"}, {"frequency_cm-1": 94, "symmetry": "B2g", "area_percent_of_strongest": 32, "kinetic_energy_and_motion": "Ga 43%, Se 39%, Sr 18%"}, {"frequency_cm-1": 110, "symmetry": "B1g", "area_percent_of_strongest": 8, "kinetic_energy_and_motion": "Ga 79%, S 18%"}, {"frequency_cm-1": 115, "symmetry": "Ag", "area_percent_of_strongest": "<1", "kinetic_energy_and_motion": "Ga 83%, S 17%"}, {"frequency_cm-1": 121, "symmetry": "B1g", "area_percent_of_strongest": "<1", "kinetic_energy_and_motion": "Sr 95%"}, {"frequency_cm-1": 129, "symmetry": "B3g", "area_percent_of_strongest": 1, "kinetic_energy_and_motion": "Se 67%, Sr 19%"}, {"frequency_cm-1": 141, "symmetry": "B2g", "area_percent_of_strongest": 3, "kinetic_energy_and_motion": "Sr 37%, S 28%, Se 26%"}, {"frequency_cm-1": 166, "symmetry": "B3g", "area_percent_of_strongest": 2, "kinetic_energy_and_motion": "S 95%"}, {"frequency_cm-1": 170, "symmetry": "B2g", "area_percent_of_strongest": "<1", "kinetic_energy_and_motion": "S 70%, Se 17%"}, {"frequency_cm-1": 174, "symmetry": "B1g", "area_percent_of_strongest": "<1", "kinetic_energy_and_motion": "Se 67%, Ga 29%"}, {"frequency_cm-1": 175, "symmetry": "Ag", "area_percent_of_strongest": 26, "kinetic_energy_and_motion": "Se 60%, Ga 35%"}, {"frequency_cm-1": 209, "symmetry": "B3g", "area_percent_of_strongest": "<1", "kinetic_energy_and_motion": "Se 50%, Ga 49%; stretches Ga–Se"}, {"frequency_cm-1": 218, "symmetry": "B2g", "area_percent_of_strongest": 45, "kinetic_energy_and_motion": "Se 58%, Ga 40%; stretches Ga–Se"}, {"frequency_cm-1": 259, "symmetry": "Ag", "area_percent_of_strongest": 100, "kinetic_energy_and_motion": "Ga 43%, Se 38%, S 19%; stretches Ga–Se"}, {"frequency_cm-1": 265, "symmetry": "B1g", "area_percent_of_strongest": "<1", "kinetic_energy_and_motion": "Ga 46%, Se 31%, S 21%; stretches Ga–Se"}, {"frequency_cm-1": 294, "symmetry": "Ag", "area_percent_of_strongest": 2, "kinetic_energy_and_motion": "S 82%, Ga 18%; stretches Ga–S"}, {"frequency_cm-1": 294, "symmetry": "B1g", "area_percent_of_strongest": 13, "kinetic_energy_and_motion": "S 80%, Ga 19%; stretches Ga–S"}, {"frequency_cm-1": 379, "symmetry": "B1g", "area_percent_of_strongest": 7, "kinetic_energy_and_motion": "S 76%, Ga 23%; stretches Ga–S"}, {"frequency_cm-1": 383, "symmetry": "Ag", "area_percent_of_strongest": 35, "kinetic_energy_and_motion": "S 77%, Ga 22%; stretches Ga–S"}], "optical_modes_by_where_symmetry_allows_them": {"Raman": "5Ag + 6B1g + 5B2g + 5B3g", "infrared": "3B1u + 6B2u + 6B3u", "neither Raman nor infrared": "3Au"}, "mean_electronic_permittivity": 5.32}, "ground_state": {"method": "r²SCAN+rVV10", "program": "dft", "energy_above_hull_meV_per_atom": 15, "magnetic_order": "none"}, "notes_on_the_results": {"notes": ["In the vibration at 259 cm⁻¹, with the largest move of an atom taken as 0.1 Å, the first-order changes of length include 0.00 to +0.02 Å for Ga–S (2.27 to 2.32 Å long, and changing most at 2.32), +0.13 Å for Ga–Se (2.41 Å long), −0.04 Å for Sr–S (3.16 Å long) and −0.02 Å for Sr–Se (3.19 Å long).", "With a least direct gap of only 2.64 eV in r²SCAN+rVV10, the Raman strengths are rough, and in our test a gap of 1.2 eV gave ZnO the wrong strongest line. They grow fast as a gap narrows, so any error in the gap shows in them, and a laser of 2.33 eV that is near the real gap, or above it, gives other strengths, by resonance.", "A separate calculation of its harmonic spectrum, by frozen waves, found no imaginary mode at its own wavevectors."]}, "run_times": {"this_property": ["r²SCAN+rVV10 finite-difference Γ-point phonons with their ground state (14 atoms, 48 k-points): 83 s on 16 vCPUs (AMD EPYC).", "r²SCAN DFPT permittivity and Born charges with their ground state (14 atoms, 48 k-points, further k-points of its own for the field's response): 36 s on 16 vCPUs (AMD EPYC).", "r²SCAN DFPT Raman tensors and χ⁽²⁾ with their ground state (14 atoms, 48 k-points, 108-point k-mesh for the density and further k-points of its own for the field's response): 3.8 min on 16 vCPUs (Intel Xeon).", "Together these used 92 vCPU-minutes."]}}